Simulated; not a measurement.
{"formula": "NbPdGa", "space_group": "I4mm", "property": "Bader charges", "method": {"name": "r²SCAN, with Bader's analysis of the density", "program": "our DFT code", "known_error": "In our tests on over 100 crystals, our DFT code's and VASP's mean charges of an element differed by 0.01 e in the median, and by about 0.3 e at most, in perchlorates, where our DFT code's match a calculation with all the electrons."}, "notes": ["A Bader charge is not an oxidation state: in a salt it's usually smaller, and in an alloy it also counts how the atoms share the space.", "Our own script averages the atoms' charges, and gives any maximum of the density on a bond between two like atoms of a non-metal or metalloid to those atoms.", "Electrons between the atoms, as in an electride, count as an atom's unless the density has a maximum there."], "values": {"mean_charges_e": {"Nb": 0.79, "Pd": -0.79, "Ga": 0.0}, "mean_basin_volumes_Å3": {"Nb": 15.3, "Pd": 17.5, "Ga": 13.7}}, "structure": {"cell": {"a": 2.907, "c": 11.008}, "sites": [["Nb", "2a", 0, 0, 0], ["Pd", "2a", 0, 0, 0.3168], ["Ga", "2a", 0, 0, 0.6704]], "relaxed_in": "r²SCAN", "starting_structure": "a calculated one from the Alexandria database"}, "ground_state": {"method": "r²SCAN", "program": "our DFT code", "energy_above_hull_meV_per_atom": 52, "magnetic_order": "none"}, "run_times": {"this_property": ["Our DFT code, r²SCAN single point with Bader charges (3 atoms, 4,608 k-points): 21 s on 4 vCPUs (AMD EPYC)."]}}